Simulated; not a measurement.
{"formula": "ZnS", "space_group": "F-43m", "property": "the elastic constants, and the bulk, shear and Young's moduli", "method": {"name": "small strains, starting from the crystal as relaxed in r²SCAN+rVV10", "program": "our DFT code", "run_in": "r²SCAN+rVV10", "as_run": ["Our DFT code strained the relaxed crystal, in r²SCAN+rVV10."], "in_general": "The cell is strained slightly along each independent direction, its atoms are relaxed, and the elastic constants are read from the stresses, in the ground state's own method and magnetic order. The moduli are Hill's means for a dense polycrystal at 0 K. They say how a perfect crystal gives at first, and nothing of when it yields or breaks. Our DFT code, VASP or ABINIT gives the forces and stresses, and our own scripts fit the constants to them. Outside our DFT code they also relax the atoms, and they correct VASP's stress for its cutoff."}, "notes": ["Our DFT code strained the relaxed crystal, in r²SCAN+rVV10."], "structure": {"cell": {"a": 5.369}, "sites": [["Zn", "4a", 0, 0, 0], ["S", "4c", 0.25, 0.25, 0.25]], "relaxed_in": "r²SCAN+rVV10", "starting_structure": "a measured one from the Crystallography Open Database"}, "values": {"bulk_modulus_in_GPa": 81, "shear_modulus_in_GPa": 35, "Young's_modulus_in_GPa": 93}, "notes_on_the_results": {"notes": ["Elastic constants in GPa (atoms relaxed under strains of about 1%): C₁₁ = 109, C₁₂ = 67.3, C₄₄ = 49.9.", "A polycrystal, by Hill's mean: bulk modulus 81.3 GPa, shear modulus 35.3 GPa, Young's modulus 92.6 GPa, Poisson's ratio 0.31."]}, "run_times": {"this_calculation": ["Our DFT code, r²SCAN+rVV10 relaxation in a fixed cell for the elastic constants, 2 runs (2 atoms, 8×8×8 k-mesh, 3 steps): 13 to 43 s each on 4 vCPUs (Intel Xeon)."]}}